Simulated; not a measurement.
{"formula": "Rb3NiO2", "space_group": "P4_12_12", "property": "magnetic ground state among collinear orders", "method": {"name": "r²SCAN", "program": "dft", "known_error": "On insulators without a U in our tests, it told rightly whether a magnet has a net moment or is an antiferromagnet in 124 of 135, missed measured ordered moments by 0.4 μB on average, and gave an order to 9 of 22 that really have none. Its competing phases and elements may have used any of our builds. Put on one zero, their energies agreed within 0.13 meV per atom in nine of ten, but about one magnetic run in fifty ended in another state."}, "notes": ["The moments are spins alone, and a site's is that within a sphere whose radius is about 0.4 of its atom's shortest bond."], "caution": "Some of these results are doubtful; see the notes after them.", "values": {"magnetic_order": "ferromagnetic", "kind_of_order_is_decided_in_this_method": false, "net_moment_μB_per_formula_unit": 1.0, "magnetisation_T": 0.081, "site_moments_μB": {"Ni": 0.82, "O": 0.1}, "list_of_orders": [{"order": "spins opposed in 3/4 of the Ni–Ni pairs at 5.72 Å and half at 7.26 Å", "energy_meV_per_magnetic_atom": -0.1}, {"order": "spins opposed in half of the Ni–Ni pairs at 5.72 Å and all at 7.26 Å", "energy_meV_per_magnetic_atom": 0.0}, {"order": "spins opposed in half of the Ni–Ni pairs at 5.72 Å and half at 7.26 Å", "energy_meV_per_magnetic_atom": 0.0}, {"order": "parallel spins", "energy_meV_per_magnetic_atom": 0}, {"order": "spins opposed in all of the Ni–Ni pairs at 5.72 Å and none at 7.26 Å", "energy_meV_per_magnetic_atom": 0.5}]}, "structure": {"cell": {"a": 6.282, "c": 14.517}, "sites": [["Rb", "4a", 0.0361, 0.0361, 0], ["Rb", "8b", 0.0164, 0.4834, 0.6249], ["Ni", "4a", 0.5027, 0.5027, 0], ["O", "8b", 0.1928, 0.2015, 0.2412]], "relaxed_in": "r²SCAN", "starting_structure": "a calculated one from the Materials Project"}, "ground_state": {"method": "r²SCAN", "program": "dft", "energy_above_hull_meV_per_atom": 0}, "notes_on_the_results": {"notes": ["By their coarse meshes of k-points, the list's energies can be several meV off.", "The lowest orders that were compared lie within 1 meV per magnetic atom of each other, so in this method the crystal would order only below about 10 K, if at all, unless other pairs of spins couple more strongly.", "The magnetic order is undecided, since the lowest states are too close to rank with confidence. One of them has opposed spins and no net moment, and the values are for another.", "No state is clearly lower than this one, of those found from ten collinear starts. The list's distances and energies, per Ni, are from rougher runs with fewer k-points, on the structure relaxed from parallel spins. With the full k-points, and relaxed only where that promised a gain, the best other state lies 0.1 meV per Ni lower. That is so slight that parallel spins are shown by convention. The gap depends on the order: in r²SCAN and on the same k-points, another state, with opposed spins and no net moment, has a gap that is 0.12 eV wider. The list leaves out further states, from 0.0 up.", "Without a U, the gap in r²SCAN of a compound with moments on an open d shell can be several times too narrow."]}}